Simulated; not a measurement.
{"formula": "Ac4Mg3Cd", "space_group": "P4/mmm", "property": "orbital make-up of the electronic states", "method": {"name": "r²SCAN, with Löwdin's projections of the states", "program": "our DFT code", "known_error": "In our tests on 61 crystals, our DFT code and VASP agreed within 0.05 eV on a centre and 1 point on a share nine times in ten, but another choice of orbitals often changes a share by 10 to 60% of itself, and typically moves a centre by 0.1 eV, or by 0.3 for an early metal's d and 0.7 for a metal's p."}, "notes": ["Our DFT code projects the states on free atoms' orbitals, made orthogonal by Löwdin's method, and our own script averages over energy, so counts and shares are approximate.", "A shell's centre is the mean energy of the middle 80% of its filled states, over all its element's atoms, and its marks are the means around their 10% and 90% points. Its count includes its share of the bonds, so a formally empty shell has one too.", "In our tests against measurement (in arXiv:1505.05245 and arXiv:2007.11150), r²SCAN put the d states of Zn and Cd 1.6 to 3.2 eV too high.", "Energies are from the Fermi level, and states are counted down to −12 eV, or −17 for Ac 6d and Cd 4d. A shell may have gaps between its marks, so its centre is a mean and needn't be a level. Weight in a distant band can pull a mark far out, and the centre too.", "Densities of states are of both spins, and are converged to about 5%, except beside narrow peaks and in dips. Those at the Fermi level are averaged over about 0.1 eV, so beside a steep edge they take in its tail.", "The rest of the states lies in shells that aren't named, such as most elements' outer s, or in no orbital, as between the atoms. Most metals' empty p shells aren't projected on, so their neighbours' counts and shares take in part of that weight.", "The d shell of Ac is wide enough to take in part of the neighbours' states, so its weight in the filled states and at the Fermi level can be too high.", "The f shell of Ac is empty in the free atom, so its count is mixed in from other states, and its weight in the filled states and at the Fermi level depends much on the projection.", "The values leave out spin–orbit coupling."], "structure": {"cell": {"a": 4.115, "c": 16.49}, "sites": [["Ac", "2g", 0, 0, 0.1268], ["Ac", "2g", 0, 0, 0.3778], ["Mg", "1c", 0.5, 0.5, 0], ["Mg", "2h", 0.5, 0.5, 0.2505], ["Cd", "1d", 0.5, 0.5, 0.5]], "relaxed_in": "r²SCAN", "starting_structure": "a calculated one from the Alexandria database"}, "values": {"filled_shells": {"Ac 6d": {"electrons_per_atom": 2.8, "centre_eV": -1.38, "lower_mark_eV": -3.6, "upper_mark_eV": -0.2}, "Ac 5f": {"electrons_per_atom": 0.3, "centre_eV": -1.16, "lower_mark_eV": -3.2, "upper_mark_eV": -0.2}, "Cd 4d": {"electrons_per_atom": 9.9, "centre_eV": -9.01, "lower_mark_eV": -9.1, "upper_mark_eV": -8.9}}, "states_at_the_fermi_level_per_eV_per_atom": 1.0, "mean_states_per_eV_per_atom_in_ranges_from_the_fermi_level": {"−1.5 to 0 eV": 0.84, "−0.3 to 0 eV": 0.89, "0 to 0.3 eV": 1.09, "0 to 1.5 eV": 0.96}, "shares_at_the_fermi_level_percent": {"Ac 6d": 76, "Ac 5f": 10, "the rest": 14}, "states_at_the_fermi_level_per_eV_per_atom_of_its_element": {"Ac 6d": 1.52, "Ac 5f": 0.2, "Cd 4d": 0.02}}, "ground_state": {"method": "r²SCAN", "program": "our DFT code", "energy_above_hull_meV_per_atom": 6, "magnetic_order": "none"}, "notes_on_the_results": {"notes": ["Within 1.5 eV of the Fermi level the density of states, per eV and atom and averaged over about 0.1 eV, is highest (1.62) at +1.15 eV. Within 1.5 eV of the Fermi level it is lowest (0.30) at +0.65 eV."]}, "run_times": {"this_property": ["Our DFT code, r²SCAN single point with density of states (8 atoms, 243 k-points, 1,024-point k-mesh for the density of states): 34 s on 16 vCPUs (Intel Xeon)."]}}